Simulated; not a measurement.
{"series": "on bare GaN(10-10): HY dissociates at a bond to H", "what_changes": "the molecule HY", "about": "These values are gathered from the members' own records, and the series may have further members that aren't given here. A pair of members is compared in the methods that have both. The methods disagree on it if two put it in opposite orders, each by more than any stated margin, and it's otherwise too close to tell if one is within that margin. Signs are counted likewise. A percentage is null where the mean size is within the margin. Agreement between methods doesn't show that they're right.", "quantities": [{"quantity": "the barrier from the lowest earlier minimum on the surface to the saddle, in eV", "methods_and_checks": ["Plane-wave PAW DFT on slabs in the DFT code, with no zero-point terms. A learned potential proposed the structures, r²SCAN+rVV10 converged them, and any other method is a single point on those. This sort of step missed our check against measurements. Against 2 measured activation energies of water's and methanol's sticking on Si(001), with zero-point terms added, r²SCAN+rVV10 was off by 0.45 eV on average (123% of their mean size), and too low in each. On the same structures the error was 0.27 eV (74%) in HSE06-D3(BJ), 0.33 eV (92%) in rev-vdW-DF2, 0.15 eV (40%) in RPBE. An apparent activation energy of sticking is only a rough measure of the saddle's energy from the gas. No precursor was checked. RPBE has no dispersion term, so can put a state that dispersion binds, as it does a large adsorbed molecule, far too high. The methods' agreement is therefore also counted without it."], "members": [{"member": "H₂", "r²SCAN+rVV10": 0.1, "HSE06-D3(BJ)": 0.11, "rev-vdW-DF2": 0.1, "RPBE": 0.16, "ωB97M-V": 0.24}, {"member": "H₂O", "note": "A path with no barrier was found."}, {"member": "H₂S", "note": "No path was found."}, {"member": "MeOH", "note": "A path with no barrier was found."}, {"member": "NH₃", "r²SCAN+rVV10": 0.2, "HSE06-D3(BJ)": 0.21, "rev-vdW-DF2": 0.18, "RPBE": 0.2, "ωB97M-V": 0.29}, {"member": "N₂H₄", "r²SCAN+rVV10": 0.14, "HSE06-D3(BJ)": 0.16, "rev-vdW-DF2": 0.12, "RPBE": 0.13, "ωB97M-V": 0.22}], "agreement": {"margin": 0.03, "all methods but RPBE": {"on_each_member's_sign": {"agree": 3, "disagree": 0}, "on_each_pair's_order": {"agree": 2, "disagree": 0, "too_close_to_tell": 1}}, "all methods": {"on_each_member's_sign": {"agree": 3, "disagree": 0}, "on_each_pair's_order": {"agree": 2, "disagree": 0, "too_close_to_tell": 1}}, "HSE06-D3(BJ) against r²SCAN+rVV10": {"on_each_member's_sign": {"agree": 3, "disagree": 0}, "on_each_pair's_order": {"agree": 3, "disagree": 0}, "mean_difference": 0.0133, "mean_absolute_difference_as_percent_of_the_mean_size": 9.1, "mean_absolute_difference_in_changes_between_members_as_percent_of_their_mean_size": 10.0}, "rev-vdW-DF2 against r²SCAN+rVV10": {"on_each_member's_sign": {"agree": 3, "disagree": 0}, "on_each_pair's_order": {"agree": 2, "disagree": 0, "too_close_to_tell": 1}, "mean_difference": -0.0133, "mean_absolute_difference_as_percent_of_the_mean_size": 9.1, "mean_absolute_difference_in_changes_between_members_as_percent_of_their_mean_size": 20.0}, "ωB97M-V against r²SCAN+rVV10": {"on_each_member's_sign": {"agree": 3, "disagree": 0}, "on_each_pair's_order": {"agree": 2, "disagree": 0, "too_close_to_tell": 1}, "mean_difference": 0.103, "mean_absolute_difference_as_percent_of_the_mean_size": 70.5, "mean_absolute_difference_in_changes_between_members_as_percent_of_their_mean_size": 60.0}, "RPBE against r²SCAN+rVV10": {"on_each_member's_sign": {"agree": 3, "disagree": 0}, "on_each_pair's_order": {"agree": 2, "disagree": 0, "too_close_to_tell": 1}, "mean_difference": 0.0167, "mean_absolute_difference_as_percent_of_the_mean_size": 15.9, "mean_absolute_difference_in_changes_between_members_as_percent_of_their_mean_size": 70.0}}}, {"quantity": "the largest rise on the whole way from the reactants to the products, any desorption included, in eV", "methods_and_checks": ["Plane-wave PAW DFT on slabs in the DFT code, with no zero-point terms. A learned potential proposed the structures, r²SCAN+rVV10 converged them, and any other method is a single point on those. This sort of step missed our check against measurements. Against 2 measured activation energies of water's and methanol's sticking on Si(001), with zero-point terms added, r²SCAN+rVV10 was off by 0.45 eV on average (123% of their mean size), and too low in each. On the same structures the error was 0.27 eV (74%) in HSE06-D3(BJ), 0.33 eV (92%) in rev-vdW-DF2, 0.15 eV (40%) in RPBE. An apparent activation energy of sticking is only a rough measure of the saddle's energy from the gas. No precursor was checked. RPBE has no dispersion term, so can put a state that dispersion binds, as it does a large adsorbed molecule, far too high. The methods' agreement is therefore also counted without it."], "members": [{"member": "H₂", "r²SCAN+rVV10": 0.1, "HSE06-D3(BJ)": 0.11, "rev-vdW-DF2": 0.1, "RPBE": 0.19, "ωB97M-V": 0.24}, {"member": "H₂O", "note": "No saddle was found.", "r²SCAN+rVV10": 0.0}, {"member": "H₂S", "note": "No path was found."}, {"member": "MeOH", "note": "A path with no barrier was found. The rise from the adsorbed complex is unknown."}, {"member": "NH₃", "r²SCAN+rVV10": 0.2, "HSE06-D3(BJ)": 0.21, "rev-vdW-DF2": 0.18, "RPBE": 0.2, "ωB97M-V": 0.29}, {"member": "N₂H₄", "r²SCAN+rVV10": 0.14, "HSE06-D3(BJ)": 0.16, "rev-vdW-DF2": 0.12, "RPBE": 0.13, "ωB97M-V": 0.22}], "agreement": {"margin": 0.03, "all methods but RPBE": {"on_each_member's_sign": {"agree": 3, "disagree": 0}, "on_each_pair's_order": {"agree": 2, "disagree": 0, "too_close_to_tell": 1}}, "all methods": {"on_each_member's_sign": {"agree": 3, "disagree": 0}, "on_each_pair's_order": {"agree": 1, "disagree": 1, "too_close_to_tell": 1}}, "HSE06-D3(BJ) against r²SCAN+rVV10": {"on_each_member's_sign": {"agree": 3, "disagree": 0}, "on_each_pair's_order": {"agree": 3, "disagree": 0}, "mean_difference": 0.0133, "mean_absolute_difference_as_percent_of_the_mean_size": 9.1, "mean_absolute_difference_in_changes_between_members_as_percent_of_their_mean_size": 10.0}, "rev-vdW-DF2 against r²SCAN+rVV10": {"on_each_member's_sign": {"agree": 3, "disagree": 0}, "on_each_pair's_order": {"agree": 2, "disagree": 0, "too_close_to_tell": 1}, "mean_difference": -0.0133, "mean_absolute_difference_as_percent_of_the_mean_size": 9.1, "mean_absolute_difference_in_changes_between_members_as_percent_of_their_mean_size": 20.0}, "ωB97M-V against r²SCAN+rVV10": {"on_each_member's_sign": {"agree": 3, "disagree": 0}, "on_each_pair's_order": {"agree": 2, "disagree": 0, "too_close_to_tell": 1}, "mean_difference": 0.103, "mean_absolute_difference_as_percent_of_the_mean_size": 70.5, "mean_absolute_difference_in_changes_between_members_as_percent_of_their_mean_size": 60.0}, "RPBE against r²SCAN+rVV10": {"on_each_member's_sign": {"agree": 3, "disagree": 0}, "on_each_pair's_order": {"agree": 1, "disagree": 1, "too_close_to_tell": 1}, "mean_difference": 0.0267, "mean_absolute_difference_as_percent_of_the_mean_size": 22.7, "mean_absolute_difference_in_changes_between_members_as_percent_of_their_mean_size": 100.0}}}, {"quantity": "the saddle's energy from the gas, in eV", "methods_and_checks": ["Plane-wave PAW DFT on slabs in the DFT code, with no zero-point terms. A learned potential proposed the structures, r²SCAN+rVV10 converged them, and any other method is a single point on those. This sort of step missed our check against measurements. Against 2 measured activation energies of water's and methanol's sticking on Si(001), with zero-point terms added, r²SCAN+rVV10 was off by 0.45 eV on average (123% of their mean size), and too low in each. On the same structures the error was 0.27 eV (74%) in HSE06-D3(BJ), 0.33 eV (92%) in rev-vdW-DF2, 0.15 eV (40%) in RPBE. An apparent activation energy of sticking is only a rough measure of the saddle's energy from the gas. No precursor was checked. RPBE has no dispersion term, so can put a state that dispersion binds, as it does a large adsorbed molecule, far too high. The methods' agreement is therefore also counted without it."], "members": [{"member": "H₂", "r²SCAN+rVV10": -0.08, "HSE06-D3(BJ)": -0.08, "rev-vdW-DF2": -0.02, "RPBE": 0.19, "ωB97M-V": 0.06}, {"member": "H₂O", "note": "A path with no barrier was found."}, {"member": "H₂S", "note": "No path was found."}, {"member": "MeOH", "note": "A path with no barrier was found."}, {"member": "NH₃", "r²SCAN+rVV10": -1.44, "HSE06-D3(BJ)": -1.41, "rev-vdW-DF2": -1.3, "RPBE": -0.82, "ωB97M-V": -1.31}, {"member": "N₂H₄", "r²SCAN+rVV10": -2.01, "HSE06-D3(BJ)": -1.91, "rev-vdW-DF2": -1.86, "RPBE": -1.06, "ωB97M-V": -1.84}], "agreement": {"margin": 0.03, "all methods but RPBE": {"on_each_member's_sign": {"agree": 2, "disagree": 1}, "on_each_pair's_order": {"agree": 3, "disagree": 0}}, "all methods": {"on_each_member's_sign": {"agree": 2, "disagree": 1}, "on_each_pair's_order": {"agree": 3, "disagree": 0}}, "HSE06-D3(BJ) against r²SCAN+rVV10": {"on_each_member's_sign": {"agree": 3, "disagree": 0}, "on_each_pair's_order": {"agree": 3, "disagree": 0}, "mean_difference": 0.0433, "mean_absolute_difference_as_percent_of_the_mean_size": 3.7, "mean_absolute_difference_in_changes_between_members_as_percent_of_their_mean_size": 5.2}, "rev-vdW-DF2 against r²SCAN+rVV10": {"on_each_member's_sign": {"agree": 2, "disagree": 0, "too_close_to_tell": 1}, "on_each_pair's_order": {"agree": 3, "disagree": 0}, "mean_difference": 0.117, "mean_absolute_difference_as_percent_of_the_mean_size": 9.9, "mean_absolute_difference_in_changes_between_members_as_percent_of_their_mean_size": 4.7}, "ωB97M-V against r²SCAN+rVV10": {"on_each_member's_sign": {"agree": 2, "disagree": 1}, "on_each_pair's_order": {"agree": 3, "disagree": 0}, "mean_difference": 0.147, "mean_absolute_difference_as_percent_of_the_mean_size": 12.5, "mean_absolute_difference_in_changes_between_members_as_percent_of_their_mean_size": 2.1}, "RPBE against r²SCAN+rVV10": {"on_each_member's_sign": {"agree": 2, "disagree": 1}, "on_each_pair's_order": {"agree": 3, "disagree": 0}, "mean_difference": 0.613, "mean_absolute_difference_as_percent_of_the_mean_size": 52.1, "mean_absolute_difference_in_changes_between_members_as_percent_of_their_mean_size": 35.2}}}, {"quantity": "the adsorption energy, in eV", "methods_and_checks": ["Plane-wave PAW DFT on slabs in the DFT code, with no zero-point terms. A learned potential proposed the structures, r²SCAN+rVV10 converged them, and any other method is a single point on those. This sort of step missed our check against measurements. Against 2 measured activation energies of water's and methanol's sticking on Si(001), with zero-point terms added, r²SCAN+rVV10 was off by 0.45 eV on average (123% of their mean size), and too low in each. On the same structures the error was 0.27 eV (74%) in HSE06-D3(BJ), 0.33 eV (92%) in rev-vdW-DF2, 0.15 eV (40%) in RPBE. An apparent activation energy of sticking is only a rough measure of the saddle's energy from the gas. No precursor was checked. RPBE has no dispersion term, so can put a state that dispersion binds, as it does a large adsorbed molecule, far too high. The methods' agreement is therefore also counted without it."], "members": [{"member": "H₂", "r²SCAN+rVV10": -0.18, "HSE06-D3(BJ)": -0.2, "rev-vdW-DF2": -0.12, "RPBE": 0.03, "ωB97M-V": -0.19}, {"member": "MeOH", "r²SCAN+rVV10": -1.23, "HSE06-D3(BJ)": -1.18, "rev-vdW-DF2": -1.05, "RPBE": -0.51, "ωB97M-V": -1.23}, {"member": "NH₃", "r²SCAN+rVV10": -1.64, "HSE06-D3(BJ)": -1.62, "rev-vdW-DF2": -1.49, "RPBE": -1.02, "ωB97M-V": -1.6}, {"member": "N₂H₄", "r²SCAN+rVV10": -2.14, "HSE06-D3(BJ)": -2.07, "rev-vdW-DF2": -1.97, "RPBE": -1.19, "ωB97M-V": -2.07}], "agreement": {"margin": 0.03, "all methods but RPBE": {"on_each_member's_sign": {"agree": 4, "disagree": 0}, "on_each_pair's_order": {"agree": 6, "disagree": 0}}, "all methods": {"on_each_member's_sign": {"agree": 3, "disagree": 0, "too_close_to_tell": 1}, "on_each_pair's_order": {"agree": 6, "disagree": 0}}, "HSE06-D3(BJ) against r²SCAN+rVV10": {"on_each_member's_sign": {"agree": 4, "disagree": 0}, "on_each_pair's_order": {"agree": 6, "disagree": 0}, "mean_difference": 0.03, "mean_absolute_difference_as_percent_of_the_mean_size": 3.1, "mean_absolute_difference_in_changes_between_members_as_percent_of_their_mean_size": 4.8}, "rev-vdW-DF2 against r²SCAN+rVV10": {"on_each_member's_sign": {"agree": 4, "disagree": 0}, "on_each_pair's_order": {"agree": 6, "disagree": 0}, "mean_difference": 0.14, "mean_absolute_difference_as_percent_of_the_mean_size": 10.8, "mean_absolute_difference_in_changes_between_members_as_percent_of_their_mean_size": 6.0}, "ωB97M-V against r²SCAN+rVV10": {"on_each_member's_sign": {"agree": 4, "disagree": 0}, "on_each_pair's_order": {"agree": 6, "disagree": 0}, "mean_difference": 0.025, "mean_absolute_difference_as_percent_of_the_mean_size": 2.3, "mean_absolute_difference_in_changes_between_members_as_percent_of_their_mean_size": 4.5}, "RPBE against r²SCAN+rVV10": {"on_each_member's_sign": {"agree": 3, "disagree": 0, "too_close_to_tell": 1}, "on_each_pair's_order": {"agree": 6, "disagree": 0}, "mean_difference": 0.625, "mean_absolute_difference_as_percent_of_the_mean_size": 48.2, "mean_absolute_difference_in_changes_between_members_as_percent_of_their_mean_size": 36.9}}}, {"quantity": "the reaction energy, in eV", "methods_and_checks": ["Plane-wave PAW DFT on slabs in the DFT code, with no zero-point terms. A learned potential proposed the structures, r²SCAN+rVV10 converged them, and any other method is a single point on those. This sort of step missed our check against measurements. Against 2 measured activation energies of water's and methanol's sticking on Si(001), with zero-point terms added, r²SCAN+rVV10 was off by 0.45 eV on average (123% of their mean size), and too low in each. On the same structures the error was 0.27 eV (74%) in HSE06-D3(BJ), 0.33 eV (92%) in rev-vdW-DF2, 0.15 eV (40%) in RPBE. An apparent activation energy of sticking is only a rough measure of the saddle's energy from the gas. No precursor was checked. RPBE has no dispersion term, so can put a state that dispersion binds, as it does a large adsorbed molecule, far too high. The methods' agreement is therefore also counted without it."], "members": [{"member": "H₂", "r²SCAN+rVV10": -1.93, "HSE06-D3(BJ)": -2.01, "rev-vdW-DF2": -1.75, "RPBE": -1.58, "ωB97M-V": -2.01}, {"member": "H₂O", "r²SCAN+rVV10": -2.49, "HSE06-D3(BJ)": -2.46, "rev-vdW-DF2": -2.25, "RPBE": -1.9, "ωB97M-V": -2.5}, {"member": "H₂S", "note": "Its own record lists a doubt.", "r²SCAN+rVV10": -2.86, "HSE06-D3(BJ)": -2.98, "rev-vdW-DF2": -2.62, "RPBE": -2.19, "ωB97M-V": -2.88}, {"member": "MeOH", "r²SCAN+rVV10": -2.45, "HSE06-D3(BJ)": -2.42, "rev-vdW-DF2": -2.19, "RPBE": -1.6, "ωB97M-V": -2.44}, {"member": "NH₃", "r²SCAN+rVV10": -2.14, "HSE06-D3(BJ)": -2.11, "rev-vdW-DF2": -1.97, "RPBE": -1.52, "ωB97M-V": -2.15}, {"member": "N₂H₄", "r²SCAN+rVV10": -3.12, "HSE06-D3(BJ)": -3.09, "rev-vdW-DF2": -2.84, "RPBE": -2.13, "ωB97M-V": -3.14}], "agreement": {"margin": 0.03, "all methods but RPBE": {"on_each_member's_sign": {"agree": 6, "disagree": 0}, "on_each_pair's_order": {"agree": 15, "disagree": 0}}, "all methods": {"on_each_member's_sign": {"agree": 6, "disagree": 0}, "on_each_pair's_order": {"agree": 12, "disagree": 2, "too_close_to_tell": 1}}, "HSE06-D3(BJ) against r²SCAN+rVV10": {"on_each_member's_sign": {"agree": 6, "disagree": 0}, "on_each_pair's_order": {"agree": 15, "disagree": 0}, "mean_difference": -0.0133, "mean_absolute_difference_as_percent_of_the_mean_size": 2.1, "mean_absolute_difference_in_changes_between_members_as_percent_of_their_mean_size": 13.3}, "rev-vdW-DF2 against r²SCAN+rVV10": {"on_each_member's_sign": {"agree": 6, "disagree": 0}, "on_each_pair's_order": {"agree": 15, "disagree": 0}, "mean_difference": 0.228, "mean_absolute_difference_as_percent_of_the_mean_size": 9.1, "mean_absolute_difference_in_changes_between_members_as_percent_of_their_mean_size": 9.7}, "ωB97M-V against r²SCAN+rVV10": {"on_each_member's_sign": {"agree": 6, "disagree": 0}, "on_each_pair's_order": {"agree": 15, "disagree": 0}, "mean_difference": -0.0217, "mean_absolute_difference_as_percent_of_the_mean_size": 1.0, "mean_absolute_difference_in_changes_between_members_as_percent_of_their_mean_size": 6.0}, "RPBE against r²SCAN+rVV10": {"on_each_member's_sign": {"agree": 6, "disagree": 0}, "on_each_pair's_order": {"agree": 12, "disagree": 2, "too_close_to_tell": 1}, "mean_difference": 0.678, "mean_absolute_difference_as_percent_of_the_mean_size": 27.2, "mean_absolute_difference_in_changes_between_members_as_percent_of_their_mean_size": 49.4}}}]}